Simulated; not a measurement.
{"subject": "A step of wet etching: the B–O bond of B(OH)₂–OSi(OH)₃, attacked in water by OH⁻, with 2 further water molecules", "context": "The cluster is a free molecule that stands for one site of borosilicate glass, with no lattice to hold it. The etchant is met in TMAH, KOH and ammonia baths. Clusters and etchants are crossed systematically, so this needn't be a workable etch, and one step's rate isn't a film's etch rate.", "cluster_smiles": "O[Si](O)(O)[O:2][B:1](O)O", "etchant_smiles": "[OH-:3]", "numbered_atoms": "1 is the centre, 2 leaves it, and 3 or an atom like it attacks. Protons on N, O, S and halogens are free to move, so the names are of the starting forms.", "total_charge": -1, "method": {"search": "A learned potential (OrbMol-v2), with a correction for the solvent that we fitted to DFT, searched at random for the complexes, intermediates and saddles, with protons passing directly or by way of the other molecules. It kept only paths on which the named etchant breaks the named bond, though a water may bind the centre too, and which leave the cluster's other bonds whole. So an attack by another of the molecules, on another bond or on a capping group may be faster. Most of that search ran on a quicker network that we taught to copy the potential, which then refined the lowest. All structures are closed shells, so no path by way of radicals, or of the solid's own electrons and holes, was searched.", "structures_and_vibrations": "B3LYP-D4 in PySCF, in a C-PCM continuum of water with SMD's radii (but at least 2 Å for metals), then converged the lowest candidates, followed each saddle downhill to both its ends by relaxations in short steps, and gave the vibrations, by differences of its forces. Its basis is def2-SVP on H to F, and def2-TZVP on heavier atoms without the main groups' f functions, with diffuse functions on N, chalcogens and halogens. Every structure, vibration and energy here is from DFT or beyond. ", "energies": "Final energies are single points by PySCF, in the def2-TZVPD basis with density fitting, in SMD's continuum of water at 25 °C, with SMD18's radii for Br and I and at least 2 Å for each metal. Elements past Kr have def2's scalar-relativistic core potentials, and there is no other relativity, no spin–orbit coupling and no counterpoise correction. The second continuum is C-PCM, with 1.2 times the van der Waals radii (1.32 Å for H, and at least 2.4 Å for metals) and no surface tensions. The values in a vacuum are on the same structures. There most ions with two or more negative charges don't bind their last electrons, which only the basis holds in. CCSD(T) is a composite estimate of its basis limit in a vacuum, with ωB97M-V's solvation energy added: Hartree–Fock in quadruple zeta, MP2's correlation extrapolated from triple and quadruple zeta (both by PySCF), and Psi4's DLPNO-CCSD(T) less its local MP2 in triple zeta, with its normal cut-offs, but for a tight one on pairs and looser ones on triples. The bases are jun-cc-pV(n+d)Z for H, B to F and Al to Cl, cc-pwCVnZ for the d block, and aug-cc-pwCVnZ less its highest diffuse shell for the heavier p block, with core potentials from Cu on. The d block's outer cores and the heavier p block's d shells are correlated, and other cores are frozen. On 14 small reactions of ours, the local approximation was 0.014 eV (0.6% of their mean size) from canonical CCSD(T) on average, and at most 0.04 eV (3%), and bound every complex a little too weakly.", "charges_and_bond_orders": "Charges, Wiberg's bond orders (both in intrinsic atomic orbitals) and frontier levels are ωB97M-V's in SMD. Atoms are numbered by their lines in that point's own structure, and angles are in degrees.", "free_energies": "A free energy adds to each method's energy the zero-point and thermal terms of a rigid rotor and harmonic oscillator, with Grimme's free-rotor entropy for soft modes, at 1 mol/L. Each state is the lowest arrangement that was found for it, with no symmetry number or entropy of conformers, so values are for one bond. Changes of conformer and of hydrogen bonds, the moves of protons away from an intermediate's centre or within the reactants' and products' complexes, and a metal's uptake of water are all taken to be fast.", "barriers_and_rates": "The barrier is the largest rise in free energy along the path, from the separate reactants, their complex, or any intermediate that is reached before that rise's top. B3LYP-D4, with estimated thermal terms, judges which minima off the path are so reached. But where such a minimum seemed deep enough to raise the barrier, and its way in lay within about 30 kJ/mol of that top, ωB97M-V at 25 °C settles it for all methods. Every method's barrier is along the path that is lowest by ωB97M-V, which needn't be its own lowest. Rates are Eyring's, with no tunnelling or recrossing. The continuum is that of pure water at 25 °C at every temperature, which is a rough stand-in for a hot or concentrated bath, and its own entropy is counted in the energy. Bringing molecules together costs a gas's entropy here, so a barrier from the separate reactants probably grows too fast with temperature, by roughly 15 kJ/mol in 100 K, and these rates give no reliable activation energy."}, "known_errors": "These calculations missed their check against measurements, in every method. On 31 measured rates of molecules in water, ωB97M-V's barriers are 13 kJ/mol (17%) off on average, which is over a hundredfold in rate. It orders 49 of 53 clearly different pairs of molecules' rates rightly, but its differences are about as far off as the measured ones are large. Against 19 etch rates of Si, Ge and their compounds, each taken as one site's barrier, it's 27 kJ/mol (30%) off, and orders only 16 of 21 clear pairs rightly, so it doesn't predict selectivities. Its 22 activation energies are 30 kJ/mol (51%) too low on average. No molecule tested an oxidation, fluoride's attack on Si, or any bond of Si or Ge but Si–O, and nothing tested HfO₂, ZrO₂, a low-k film or any III–V compound but AlN. For four reactions of fluoroborates, ωB97M-V's barriers are 16 kJ/mol (17%) off on average. Water's own path also runs in such a bath, so a barrier above water's doesn't mean that this etchant slows the step. In our own tests, three new searches in place of the one, with an earlier and less thorough way of following them up, moved 102 barriers by 4 kJ/mol (6%) on average, 13 of them by over 10, and by at most 26. Converging and vibrating the structures again in a triple-zeta basis on every atom moved 21 smaller cases' barriers by 1.2 kJ/mol (1.4%) on average, and by at most 4. The forces leave out the grid's response. Adding it, on a finer grid, moved 34 structures' free energies by 0.3 kJ/mol on average (0.4% of a typical barrier), and by at most 3.", "separate_reactants": {"about": "The zero of every level is the cluster alone at 1 mol/L, and the etchant together with its waters at 1 mol/L, each in the continuum.", "cluster": {"centre": "B2", "centre's_charge": 0.99, "centre's_neighbours": [{"atoms": "B2–O4", "group": "O(Si), which leaves", "length_ang": 1.375, "bond_order": 0.94, "charge": -0.89, "hydrogen_bonds_accepted": 0}, {"atoms": "B2–O1", "group": "OH", "length_ang": 1.367, "bond_order": 1.01, "charge": -0.75, "hydrogen_bonds_accepted": 0, "angle_from_the_leaving_atom": 121}, {"atoms": "B2–O3", "group": "OH", "length_ang": 1.369, "bond_order": 1.0, "charge": -0.75, "hydrogen_bonds_accepted": 0, "angle_from_the_leaving_atom": 119}], "highest_filled_eV": -11.565, "lowest_empty_eV": 0.49}, "etchant_with_its_waters": {"molecules": "OH⁻ + 2 H₂O", "highest_filled_eV": -9.597}}, "mechanism": "associative: the centre takes a new group, and the bond breaks afterwards", "lowest_path_found": [{"point": "the reactants' complex", "molecules": "BSiH₄O₆⁻ + 3 H₂O", "free_energy_at_25_C_kJ_per_mol": {"ωB97M-V": -37.5, "PBE0-D3(BJ)": -41.6, "r²SCAN-D4": -42.6, "LC-ωPBE-D3(BJ)": -35.2, "CCSD(T)": -39.4, "ωB97M-V in C-PCM": -48.8}, "energy_without_thermal_terms_by_ωB97M-V_kJ_per_mol": -99.6, "centre": "B6", "centre's_charge": 0.96, "centre's_neighbours": [{"atoms": "B6–O5", "group": "O(Si), which leaves", "length_ang": 1.377, "bond_order": 0.97, "charge": -0.9, "hydrogen_bonds_accepted": 0}, {"atoms": "B6–O7", "group": "OH", "length_ang": 1.376, "bond_order": 0.99, "charge": -0.75, "hydrogen_bonds_accepted": 0, "angle_from_the_leaving_atom": 120}, {"atoms": "B6–O8", "group": "OH", "length_ang": 1.369, "bond_order": 1.01, "charge": -0.78, "hydrogen_bonds_accepted": 0, "angle_from_the_leaving_atom": 122}], "imaginary_modes_counted_as_real_per_cm": ["10i"]}, {"point": "saddle 1", "what": "Between the two ends of its descents, B6–O11 forms.", "unstable_mode_per_cm": "175i", "that_mode_mostly_changes": ["B6–O11"], "free_energy_at_25_C_kJ_per_mol": {"ωB97M-V": 6.3, "PBE0-D3(BJ)": 7.8, "r²SCAN-D4": 2.0, "LC-ωPBE-D3(BJ)": 11.0, "CCSD(T)": 9.7, "ωB97M-V in C-PCM": 2.1}, "energy_without_thermal_terms_by_ωB97M-V_kJ_per_mol": -67.4, "centre": "B6", "centre's_charge": 0.9, "centre's_neighbours": [{"atoms": "B6–O5", "group": "O(Si), which leaves", "length_ang": 1.412, "bond_order": 0.87, "charge": -0.91, "hydrogen_bonds_accepted": 0}, {"atoms": "B6–O7", "group": "OH", "length_ang": 1.405, "bond_order": 0.93, "charge": -0.8, "hydrogen_bonds_accepted": 0, "angle_from_the_leaving_atom": 121}, {"atoms": "B6–O8", "group": "OH", "length_ang": 1.416, "bond_order": 0.89, "charge": -0.79, "hydrogen_bonds_accepted": 0, "angle_from_the_leaving_atom": 116}, {"atoms": "B6–O11", "group": "OH₂", "length_ang": 1.864, "bond_order": 0.35, "charge": -0.68, "hydrogen_bonds_accepted": 0, "angle_from_the_leaving_atom": 99}]}, {"point": "intermediate 1", "what": "an adduct", "molecules": "BSiH₆O₇⁻ + 2 H₂O", "free_energy_at_25_C_kJ_per_mol": {"ωB97M-V": 5.0, "PBE0-D3(BJ)": 5.6, "r²SCAN-D4": -0.4, "LC-ωPBE-D3(BJ)": 7.4, "CCSD(T)": 8.7, "ωB97M-V in C-PCM": 4.1}, "energy_without_thermal_terms_by_ωB97M-V_kJ_per_mol": -68.1, "centre": "B6", "centre's_charge": 0.89, "centre's_neighbours": [{"atoms": "B6–O5", "group": "O(Si), which leaves", "length_ang": 1.431, "bond_order": 0.84, "charge": -0.92, "hydrogen_bonds_accepted": 0}, {"atoms": "B6–O7", "group": "OH", "length_ang": 1.424, "bond_order": 0.89, "charge": -0.82, "hydrogen_bonds_accepted": 0, "angle_from_the_leaving_atom": 119}, {"atoms": "B6–O8", "group": "OH", "length_ang": 1.432, "bond_order": 0.86, "charge": -0.8, "hydrogen_bonds_accepted": 0, "angle_from_the_leaving_atom": 114}, {"atoms": "B6–O11", "group": "OH₂", "length_ang": 1.703, "bond_order": 0.45, "charge": -0.64, "hydrogen_bonds_accepted": 0, "angle_from_the_leaving_atom": 102}]}, {"point": "saddle 2", "what": "Between the two ends of its descents, H19 moves from O10 to O4 and H21 moves from O11 to O10.", "unstable_mode_per_cm": "981i", "that_mode_mostly_changes": ["O10–H21", "O11–H21", "O4–H19", "O10–H19"], "free_energy_at_25_C_kJ_per_mol": {"ωB97M-V": 3.9, "PBE0-D3(BJ)": -1.4, "r²SCAN-D4": -9.7, "LC-ωPBE-D3(BJ)": 0.8, "CCSD(T)": 10.2, "ωB97M-V in C-PCM": 2.8}, "energy_without_thermal_terms_by_ωB97M-V_kJ_per_mol": -57.4, "note": "By ωB97M-V, with the thermal terms, it lies under a neighbouring minimum, and so is no barrier from that side.", "centre": "B6", "centre's_charge": 0.89, "centre's_neighbours": [{"atoms": "B6–O5", "group": "O(Si), which leaves", "length_ang": 1.462, "bond_order": 0.78, "charge": -0.93, "hydrogen_bonds_accepted": 0}, {"atoms": "B6–O7", "group": "OH", "length_ang": 1.444, "bond_order": 0.84, "charge": -0.83, "hydrogen_bonds_accepted": 0, "angle_from_the_leaving_atom": 116}, {"atoms": "B6–O8", "group": "OH", "length_ang": 1.451, "bond_order": 0.83, "charge": -0.82, "hydrogen_bonds_accepted": 0, "angle_from_the_leaving_atom": 112}, {"atoms": "B6–O11", "group": "OH₂", "length_ang": 1.574, "bond_order": 0.59, "charge": -0.69, "hydrogen_bonds_accepted": 0, "angle_from_the_leaving_atom": 104}], "other_changing_bonds": [{"atoms": "O4–H19", "length_ang": 1.308, "bond_order": 0.33}, {"atoms": "O10–H19", "length_ang": 1.129, "bond_order": 0.51}, {"atoms": "O10–H21", "length_ang": 1.223, "bond_order": 0.41}, {"atoms": "O11–H21", "length_ang": 1.196, "bond_order": 0.43}]}, {"point": "intermediate 2", "what": "an adduct", "molecules": "BSiH₆O₇⁻ + 2 H₂O", "free_energy_at_25_C_kJ_per_mol": {"ωB97M-V": -41.1, "PBE0-D3(BJ)": -38.4, "r²SCAN-D4": -40.9, "LC-ωPBE-D3(BJ)": -39.2, "CCSD(T)": -40.0, "ωB97M-V in C-PCM": -47.5}, "energy_without_thermal_terms_by_ωB97M-V_kJ_per_mol": -116.6, "centre": "B6", "centre's_charge": 0.88, "centre's_neighbours": [{"atoms": "B6–O5", "group": "O(Si), which leaves", "length_ang": 1.48, "bond_order": 0.75, "charge": -0.93, "hydrogen_bonds_accepted": 0}, {"atoms": "B6–O7", "group": "OH", "length_ang": 1.484, "bond_order": 0.75, "charge": -0.78, "hydrogen_bonds_accepted": 1, "angle_from_the_leaving_atom": 113}, {"atoms": "B6–O8", "group": "OH", "length_ang": 1.462, "bond_order": 0.81, "charge": -0.82, "hydrogen_bonds_accepted": 0, "angle_from_the_leaving_atom": 111}, {"atoms": "B6–O9", "group": "OH", "length_ang": 1.49, "bond_order": 0.75, "charge": -0.79, "hydrogen_bonds_accepted": 1, "angle_from_the_leaving_atom": 105}]}, {"point": "saddle 3", "what": "Between the two ends of its descents, B6–O5 breaks.", "unstable_mode_per_cm": "184i", "that_mode_mostly_changes": ["O5–B6"], "free_energy_at_25_C_kJ_per_mol": {"ωB97M-V": 7.7, "PBE0-D3(BJ)": 13.9, "r²SCAN-D4": 6.1, "LC-ωPBE-D3(BJ)": 16.9, "CCSD(T)": 11.8, "ωB97M-V in C-PCM": 2.8}, "energy_without_thermal_terms_by_ωB97M-V_kJ_per_mol": -67.3, "centre": "B6", "centre's_charge": 0.91, "centre's_neighbours": [{"atoms": "B6–O5", "group": "O(Si), which leaves", "length_ang": 2.155, "bond_order": 0.23, "charge": -1.06, "hydrogen_bonds_accepted": 1}, {"atoms": "B6–O7", "group": "OH", "length_ang": 1.396, "bond_order": 0.94, "charge": -0.77, "hydrogen_bonds_accepted": 0, "angle_from_the_leaving_atom": 96}, {"atoms": "B6–O8", "group": "OH", "length_ang": 1.402, "bond_order": 0.91, "charge": -0.75, "hydrogen_bonds_accepted": 1, "angle_from_the_leaving_atom": 100}, {"atoms": "B6–O9", "group": "OH", "length_ang": 1.388, "bond_order": 0.95, "charge": -0.78, "hydrogen_bonds_accepted": 0, "angle_from_the_leaving_atom": 100}]}, {"point": "the products' complex", "molecules": "SiH₃O₄⁻ + BH₃O₃ + 2 H₂O", "free_energy_at_25_C_kJ_per_mol": {"ωB97M-V": -32.3, "PBE0-D3(BJ)": -37.1, "r²SCAN-D4": -38.7, "LC-ωPBE-D3(BJ)": -29.1, "CCSD(T)": -34.0, "ωB97M-V in C-PCM": -41.8}, "energy_without_thermal_terms_by_ωB97M-V_kJ_per_mol": -99.8, "centre": "B6", "centre's_charge": 0.96, "centre's_neighbours": [{"atoms": "B6–O5", "group": "OH(Si), which leaves", "length_ang": 3.548, "bond_order": 0, "charge": -0.9, "hydrogen_bonds_accepted": 1}, {"atoms": "B6–O7", "group": "OH", "length_ang": 1.372, "bond_order": 1.0, "charge": -0.78, "hydrogen_bonds_accepted": 0}, {"atoms": "B6–O8", "group": "OH", "length_ang": 1.361, "bond_order": 1.04, "charge": -0.81, "hydrogen_bonds_accepted": 0}, {"atoms": "B6–O9", "group": "OH", "length_ang": 1.386, "bond_order": 0.96, "charge": -0.77, "hydrogen_bonds_accepted": 0}]}], "barrier": {"at_25_C_kJ_per_mol": {"ωB97M-V": 48.8, "PBE0-D3(BJ)": 55.5, "r²SCAN-D4": 48.8, "LC-ωPBE-D3(BJ)": 56.1, "CCSD(T)": 51.8, "ωB97M-V in C-PCM": 52.9}, "range_over_the_methods_kJ_per_mol": 7.3, "that_range_as_percent_of_ωB97M-V's_barrier": 15, "by_ωB97M-V_it_runs": "from intermediate 2 to saddle 3", "its_parts_by_ωB97M-V_kJ_per_mol": {"energy_in_a_vacuum": 66.6, "the_continuum": -17.2, "zero_point_energy": -1.6, "thermal_enthalpy": -1.0, "minus_T_times_entropy": 2.0}, "the_same_rise_by_the_structures'_B3LYP-D4_kJ_per_mol": 47.3}, "rates": [{"celsius": 25, "barrier_by_ωB97M-V_kJ_per_mol": 48.8, "log10_of_the_rate_per_second_with_1_mol_per_L_of_etchant": {"ωB97M-V": 4.2, "PBE0-D3(BJ)": 3.1, "r²SCAN-D4": 4.2, "LC-ωPBE-D3(BJ)": 3.0, "CCSD(T)": 3.7, "ωB97M-V in C-PCM": 3.5}, "log10_of_the_dilute_rate_constant_from_the_separate_reactants_by_ωB97M-V_L_per_mol_s": "so high that the reactants' meeting would limit it"}, {"celsius": 80, "barrier_by_ωB97M-V_kJ_per_mol": 49.0, "log10_of_the_rate_per_second_with_1_mol_per_L_of_etchant": {"ωB97M-V": 5.6, "PBE0-D3(BJ)": 4.4, "r²SCAN-D4": 5.4, "LC-ωPBE-D3(BJ)": 4.5, "CCSD(T)": 5.0, "ωB97M-V in C-PCM": 4.8}}], "net_reaction": {"about": "That bond's reaction with the neutral reagent, between separate molecules in the continuum with no explicit water, each at 1 mol/L but for water, which is pure. Against eight measured equilibria, ωB97M-V's net reactions are 28 kJ/mol (109%) too favourable for the four in which HF replaces a borate's OH, and 6 (47%) off on average for the rest.", "smiles": "O + OB(O)O[Si](O)(O)O >> OB(O)O + O[Si](O)(O)O", "free_energy_at_25_C_kJ_per_mol": {"ωB97M-V": -10.5, "PBE0-D3(BJ)": -11.5, "r²SCAN-D4": -11.2, "LC-ωPBE-D3(BJ)": -10.7, "CCSD(T)": -9.6, "ωB97M-V in C-PCM": -9.5}, "energy_without_thermal_terms_by_ωB97M-V_kJ_per_mol": 4.2}, "other_saddles_or_held_points": {"about": "These are the structures' own B3LYP-D4 energies, with no thermal terms, above the reactants' complex. None is on the paths above.", "list": [{"between": ["the products' complex", "an adduct"], "is_a_saddle": true, "energy_kJ_per_mol": 55.5, "changing_bonds_ang": ["O–B 1.88"]}, {"between": ["intermediate 2", "an adduct"], "is_a_saddle": true, "energy_kJ_per_mol": 66.7, "changing_bonds_ang": ["O–H 1.44", "O–H 1.39", "O–H 1.06", "O–H 1.38", "O–H 1.08", "O–H 1.09"]}]}, "starts_in_the_search": 9723, "series": ["B–OSi(OH)₃, with OH or F on the centre, in which what changes is the number of F groups on the centre", "B(OH)₂ bound to a bridge, in which what changes is the group that leaves", "B(OH)₂–OSi(OH)₃ with each etchant"], "structures_ang": {"the separate cluster": ["O 2.422 1.452 0.560", "B 1.533 0.458 0.258", "O 1.956 -0.838 0.142", "O 0.203 0.745 0.060", "Si -1.135 -0.137 -0.262", "O -1.400 -1.011 1.094", "O -0.992 -1.056 -1.603", "O -2.360 0.864 -0.652", "H 2.009 2.328 0.617", "H 2.907 -0.954 0.293", "H -2.158 -1.614 1.121", "H -0.351 -1.783 -1.606", "H -2.633 1.546 -0.021"], "the reactants' complex": ["O 0.745 -1.063 2.374", "Si 0.386 -0.770 0.787", "O 1.719 -1.347 0.031", "O -0.032 0.727 0.442", "O -0.906 -1.770 0.399", "B -2.120 -1.402 -0.136", "O -3.081 -2.351 -0.399", "O -2.425 -0.099 -0.425", "O 0.922 1.966 -1.661", "O 2.204 -0.301 -2.428", "O -0.522 2.486 2.374", "H 0.073 -0.823 3.028", "H 1.897 -1.023 -0.889", "H 0.565 1.531 -0.824", "H -2.791 -3.246 -0.171", "H -1.639 0.459 -0.174", "H 1.533 2.653 -1.353", "H 1.763 0.573 -2.260", "H 1.688 -0.714 -3.137", "H -0.317 1.819 1.657", "H 0.337 2.695 2.768"], "saddle 1": ["O -0.424 -1.778 2.034", "Si 0.671 -0.854 1.182", "O 2.195 -1.465 1.446", "O 0.652 0.683 1.579", "O 0.304 -1.176 -0.379", "B -0.686 -0.831 -1.326", "O -1.905 -0.253 -0.935", "O -0.869 -1.749 -2.389", "O -1.754 1.636 1.116", "O 1.260 2.229 -0.425", "O 0.207 0.557 -2.192", "H -0.404 -1.684 2.998", "H 2.324 -2.404 1.248", "H -0.840 1.313 1.392", "H -1.847 0.409 -0.211", "H -0.064 -2.256 -2.557", "H -2.342 1.396 1.847", "H 2.223 2.285 -0.514", "H 1.093 1.659 0.398", "H -0.405 1.057 -2.754", "H 0.610 1.227 -1.558"], "intermediate 1": ["O -0.381 -1.787 2.181", "Si 0.693 -0.968 1.199", "O 2.123 -1.788 1.393", "O 0.749 0.582 1.559", "O 0.342 -1.271 -0.369", "B -0.695 -0.883 -1.275", "O -1.916 -0.367 -0.753", "O -0.986 -1.854 -2.287", "O -1.652 1.633 1.230", "O 1.269 2.026 -0.519", "O 0.051 0.393 -2.120", "H -1.192 -1.310 2.410", "H 2.546 -1.706 2.260", "H -1.534 2.501 0.818", "H -1.814 0.356 -0.100", "H -0.193 -2.350 -2.528", "H -0.720 1.307 1.426", "H 2.224 2.038 -0.687", "H 1.142 1.488 0.339", "H -0.591 0.893 -2.650", "H 0.534 1.067 -1.524"], "saddle 2": ["O -0.531 -1.641 2.126", "Si 0.640 -0.916 1.194", "O 2.104 -1.613 1.548", "O 0.756 0.658 1.488", "O 0.260 -1.275 -0.341", "B -0.682 -0.764 -1.336", "O -1.945 -0.282 -0.828", "O -0.981 -1.756 -2.352", "O -1.717 1.704 1.256", "O 1.246 1.930 -0.525", "O 0.098 0.419 -2.022", "H -0.469 -1.505 3.082", "H 2.173 -2.572 1.431", "H -1.611 2.588 0.876", "H -1.858 0.432 -0.167", "H -0.171 -2.194 -2.647", "H -0.789 1.389 1.435", "H 2.196 1.916 -0.723", "H 1.087 1.375 0.445", "H -0.480 0.913 -2.624", "H 0.675 1.193 -1.316"], "intermediate 2": ["O 0.205 1.953 1.712", "Si 1.067 1.101 0.607", "O 2.334 2.062 0.166", "O 1.725 -0.210 1.339", "O 0.201 0.697 -0.690", "B -0.821 -0.328 -0.997", "O -1.432 -0.914 0.222", "O -1.941 0.260 -1.730", "O -0.107 -1.375 -1.781", "O 1.970 -2.297 -0.366", "O -2.289 0.904 1.988", "H -0.725 1.648 1.874", "H 2.127 2.920 -0.234", "H 1.894 -0.994 0.754", "H -0.816 -1.512 0.667", "H -1.613 0.777 -2.478", "H -0.724 -2.067 -2.059", "H 1.217 -2.013 -0.959", "H 2.764 -2.252 -0.920", "H -2.065 0.195 1.322", "H -2.971 1.446 1.561"], "saddle 3": ["O -1.154 1.809 0.724", "Si 0.322 1.225 1.196", "O 1.150 2.644 1.454", "O 0.201 0.510 2.694", "O 0.965 0.210 0.155", "B 0.206 -1.793 0.385", "O 0.875 -2.335 -0.714", "O 0.716 -2.101 1.654", "O -1.156 -1.527 0.392", "O -1.954 0.290 -1.527", "O 0.586 0.531 -2.384", "H -1.567 1.327 -0.025", "H 1.998 2.564 1.914", "H 0.349 -0.455 2.628", "H 0.442 -2.126 -1.554", "H 1.646 -2.367 1.624", "H -1.489 -1.057 -0.400", "H -2.679 0.358 -2.165", "H -1.109 0.421 -2.032", "H 0.796 0.446 -1.390", "H 0.855 1.428 -2.630"], "the products' complex": ["O -1.171 0.430 -0.180", "Si -0.568 0.190 -1.625", "O -1.650 -0.264 -2.798", "O 0.131 1.494 -2.344", "O 0.567 -1.033 -1.468", "B -0.165 -2.241 1.787", "O 0.739 -2.513 0.792", "O -1.107 -1.259 1.756", "O -0.073 -3.064 2.898", "O 1.624 3.014 -0.628", "O -0.080 2.266 1.350", "H -0.722 -2.832 3.579", "H -2.205 -1.032 -2.599", "H 0.717 2.049 -1.772", "H 0.662 -1.956 -0.019", "H -1.108 -0.638 0.949", "H 2.501 2.632 -0.472", "H 0.327 1.794 2.092", "H 1.094 2.785 0.180", "H -0.513 1.549 0.787", "H 0.998 -1.371 -2.267"]}, "run_times": ["search by a learned potential (OrbMol-v2) plus a model of solvation, 3 runs (8 to 21 atoms): 162 to 1,511 s each on 16 vCPUs (AMD EPYC).", "convergence of saddles, with the descents to their ends, by B3LYP-D4 in C-PCM water, in PySCF, 6 runs (21 atoms): 431 to 735 s each on 8 vCPUs (AMD EPYC).", "relaxation of the lowest candidates by B3LYP-D4 in C-PCM water, in PySCF, 5 runs (21 atoms): 61 to 364 s each on 8 vCPUs (AMD EPYC, Intel Xeon).", "vibrations by B3LYP-D4 in C-PCM water, in PySCF, 8 runs (13 to 21 atoms): 165 to 566 s each on 16 vCPUs (AMD EPYC, Intel Xeon).", "def2-TZVPD single points in PySCF, in four functionals in SMD water, and in ωB97M-V also in C-PCM and a vacuum, 14 runs (3 to 21 atoms): 18 to 712 s each on 4 vCPUs (AMD EPYC, Intel Xeon).", "relaxation of the lowest candidates by B3LYP-D4 in C-PCM water, in PySCF, 5 runs (3 to 13 atoms): 17 to 233 s each on 4 vCPUs (AMD EPYC).", "vibrations by B3LYP-D4 in C-PCM water, in PySCF, 4 runs (3 to 9 atoms): 7 to 62 s each on 4 vCPUs (AMD EPYC).", "search by a learned potential (OrbMol-v2) plus a model of solvation, 3 runs (3 to 9 atoms): 10 to 208 s each on 4 vCPUs (AMD EPYC)."]}